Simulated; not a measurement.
{"formula": "Hf4Ni15Ga", "space_group": "P4/mmm", "property": "electric field gradients and quadrupole couplings", "method": {"name": "r²SCAN", "program": "dft", "known_error": "In our tests on 74 crystals, none a known magnet or with a U, 83 quadrupole couplings lay typically 10% from the measured ones, but small ones can be far off, and in four salts with nearly degenerate d orbitals Fe's Mössbauer splittings were mostly 1.6 to 3 times too large."}, "notes": ["Spin–orbit coupling is left out, which can move the gradients at and beside Hf. In our tests it moved some heavy elements' by next to nothing, and Bi's in Bi₂Se₃ by over half.", "The gradients are those of the magnetic state, whose order, uneven filling of the orbitals or slight distortion can give a site a gradient or an asymmetry that the structure's symmetry forbids."], "caution": "Some of these results are doubtful; see the notes after them.", "values": {"sites": null}, "structure": {"cell": {"a": 3.677, "c": 18.154}, "sites": [["Hf", "2g", 0, 0, 0.1924], ["Hf", "2g", 0, 0, 0.3975], ["Ni", "1c", 0.5, 0.5, 0], ["Ni", "2e", 0, 0.5, 0.5], ["Ni", "2h", 0.5, 0.5, 0.1947], ["Ni", "2h", 0.5, 0.5, 0.3988], ["Ni", "4i", 0, 0.5, 0.0921], ["Ni", "4i", 0, 0.5, 0.2964], ["Ga", "1a", 0, 0, 0]], "relaxed_in": "r²SCAN", "starting_structure": "a calculated one from the Alexandria database"}, "ground_state": {"method": "r²SCAN", "program": "dft", "energy_above_hull_meV_per_atom": 13, "magnetic_order": "ferromagnetic", "kind_of_order_is_decided_in_this_method": false}, "notes_on_the_results": {"notes": ["The gradients are for atoms at rest. Vzz is the tensor's principal value of largest size, in 10²¹ V/m², and η its asymmetry. C_Q is the size of eQVzz/h, for ⁶⁹Ga, which has spin 3/2 and Q = +171 mb (Stone, IAEA, INDC(NDS)-0833, 2021). A site's number counts its element's sites in the structure's order. None is given as a value, since a gradient at Ga didn't settle.", "The gradient at Ga didn't settle, since its Vzz of about −0.18 changes by 0.06 on a coarser mesh of k-points.", "Vzz at other sites: Hf1 +1.76, Hf2 +0.41, Ni1 −2.61, Ni2 −3.70, Ni3 −3.86, Ni4 −3.89, Ni5 −3.17, Ni6 −3.47.", "At another element's site that isn't called unsure, a coarser mesh of k-points may change the gradient by up to a quarter, or by 0.04 × 10²¹ V/m² where it is small.", "The remaining notes are on the crystal's structure and ground state.", "The magnetic order is undecided, since the lowest states are too close to rank with confidence. DFT often gives a metal weak moments that the real one lacks, so this one's may not be real."]}, "run_times": {"this_property": ["r²SCAN single point with electric field gradients, 2 runs (20 atoms, spin-polarised): 3.3 min (392 k-points) and 4.9 min (864 k-points) on 16 vCPUs (Intel Xeon)."]}}